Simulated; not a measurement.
{"formula": "Cs2RbRuF6", "space_group": "Fm-3m", "property": "band gap", "method": {"name": "HSE06, without phonons or spin–orbit coupling", "program": "dft", "known_error": "In our one test on a magnet of a 4d or 5d metal HSE06's gap was about 2 eV wider than the measured one, and in 44 magnetic insulators of 3d metals it missed by 0.7 eV on average."}, "notes": ["Excitations within a partly filled d shell can absorb light far below this gap.", "An atomic sphere holds only a third to three quarters of a 4d or 5d ion's spin.", "The remaining notes are on the crystal's structure and ground state.", "r²SCAN can choose the wrong magnetic order, or give one to a crystal that really has none."], "caution": "The crystal's structure or ground state is in some doubt; see the notes after the results.", "structure": {"cell": {"a": 9.291}, "sites": [["Cs", "8c", 0.25, 0.25, 0.25], ["Rb", "4a", 0, 0, 0], ["Ru", "4b", 0.5, 0.5, 0.5], ["F", "24e", 0.2843, 0, 0]], "relaxed_in": "r²SCAN", "starting_structure": "a calculated one from the Materials Project"}, "values": {"band_gap_eV": 2.66, "gap_type": "direct", "valence_top_at": "X", "conduction_bottom_at": "X", "least_direct_gap_eV": 2.66, "sizes_of_the_largest_moments_within_atomic_spheres_μB": {"Ru": 0.66}}, "ground_state": {"method": "r²SCAN", "program": "dft", "energy_above_hull_meV_per_atom": 0, "band_gap_eV": 0.8, "magnetic_order": "ferromagnetic", "kind_of_order_is_decided_in_this_method": false}, "notes_on_the_results": {"notes": ["Both edges belong to the minority spin.", "The remaining notes are on the crystal's structure and ground state.", "The magnetic order is undecided, since the lowest states are too close to rank with confidence.", "A distortion to a lower symmetry strains the crystal by up to 0.9% and shifts atoms by up to 0.02 Å, which is averaged out in the structure that is given.", "The ground state leaves out spin–orbit coupling, which is strong on Ru, and can change or remove the moments, and with them the order and any gap."]}, "run_times": {"this_property": ["HSE06 single point with band energies (10 atoms, 75 k-points, bands at 4 k-points, spin-polarised): 42 s on 16 vCPUs (Intel Xeon)."]}}